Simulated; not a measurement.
{"property": "XPS core-level shifts at a defect", "host": "bixbyite In₂O₃", "formula": "In2O3", "space_group": "Ia-3", "defect": "F on a site of O next to Mg on a site of In", "symbol": "F_O–Mg_In(0)", "charge": 0, "series": ["Core-level shifts of F in bixbyite In₂O₃", "Core-level shifts of Mg in bixbyite In₂O₃", "Core-level shifts of the host's atoms around a guest on a site of O next to Mg on a site of In in bixbyite In₂O₃"], "method": "Every value is calculated by DFT, and not measured, in the plane-wave PAW program VASP 6.6.1. The cell has 160 sites, on a lattice from r²SCAN in our DFT code, with one mean-value k-point, a cutoff of 410 eV and the PAW files F, In_d, Mg_GW and O. The start is the lowest state of this charge in an earlier search of many sites, shapes and spins, in r²SCAN and HSE06. Its relaxation is in the meta-GGA r²SCAN, as a closed shell. That state's bonds, charges and core levels are used to choose at most three atoms, within 5.5 Å of the defect. On that structure, r²SCAN, the screened hybrid HSE06 and the GGA PBEsol give each one's binding energy as the difference of two total energies (ΔSCF), without and with a whole core hole. Its electron leaves the cell, the valence electrons relax, and the atoms and the other core electrons are held. The hole has no spin, and there is no spin–orbit coupling. Such an energy holds a constant of the PAW file, so only its shift is given, from a reference in the same supercell. Our own code aligns each cell with the perfect one by its far atoms' core levels, and takes out the potential of a charged defect's images, as Kumagai and Oba's point charges (Phys. Rev. B 89, 195205) in the crystal's calculated static permittivity. Bader charges are from critic2, with the smooth valence density summed in the whole density's basins, so they can differ from all-electron ones. The warm-ups start from neutral atoms' density, which in a charged cell draws a harmless warning from VASP's mixer (BRMIX).", "definitions": "A positive shift is to a higher binding energy. It's that between two peaks of one sample, with one Fermi level, in the limit of few defects. A defect that moves the Fermi level also moves all the peaks together, which isn't counted. A charged defect's own potential is counted, with no screening by free carriers or by a nearby defect of the other sign. The initial-state part is from the Kohn–Sham core level in the ground state, and the screening part is the rest, which is negative where the electrons screen the hole better than at the reference. The final state is the one that an SCF with a closed shell reached, and there are no satellites, widths or intensities. Few atoms lie beside a dilute defect, so a shift doesn't show that its peak could be seen. A small v is a vacancy.", "lab_check": "This method missed its lab check, whose mark was a mean miss of 25%. On 36 shifts of a host's atom with one or two known bonds changed, r²SCAN's mean miss was 0.63 eV, or 56% of the measured shifts' mean size (59% in HSE06 and 52% in PBEsol). Of the 34 that were measured at 0.3 eV or more, it gave 33 the right sign and 1 almost no shift, but it gave the smaller shift of Si–H in silicon the wrong sign. All are lines of O, C, Si, Ge or As, so no metal's line was checked, and none was measured at a lone defect in a bulk crystal. They are of the same bond at a surface, at an interface or in a film, where its strain, screening and charge differ. Our shift was too large in 13 of the 14 where our defect was charged (mostly O–H), and too small in 15 of the 22 where it was neutral. On 6 shifts between two forms of a guest, mostly in heavily doped or implanted samples, r²SCAN's mean miss was 2.55 eV (89%), with every sign right. Most of that miss is from two shifts in SiO₂ between forms of opposite charge, which it made about 2.5 times too large.", "known_error": "In our tests in r²SCAN, a cell about twice as large moved 35 shifts at 16 charged defects by a mean 0.02 eV (1.5% of their mean size) and at most 0.08, and 12 shifts at 6 neutral ones by a mean 0.04 eV (6%) and at most 0.15, at a deep defect in silicon. A cutoff of 600 eV with harder PAW files for the light elements moved 20 shifts by a mean 0.01 eV (0.7%). Like atoms' core levels in the perfect cells differ by up to 0.04 eV, and mostly by under 0.01, so a shift of under 0.1 eV means little. Searching 61 defects again, with three times the random moves, found a lower state at 7 of their 183 stable charges (4%).", "notes": ["In our test on one pair of gas molecules, the frozen core of this PAW file for Mg made the Mg 2p shift 13% larger than all-electron ΔSCF's in PySCF."], "lines": [{"line": "F 1s", "atom": "F1", "which": "the defect's own F", "neighbours_in_r²SCAN": "1 Mg at 2.17 Å, 3 In at 2.23 to 2.40 Å and 3 O at 2.71 to 2.78 Å", "Bader_charge_in_r²SCAN_e": -0.83, "against": "the line of F_O(+1) in the same crystal", "shift_eV": {"r²SCAN": -0.55, "HSE06": -0.57, "PBEsol": -0.49}, "agreement_between_methods": "The three methods agree on the sign. They span 0.08 eV, or 15% of their mean size.", "parts_in_r²SCAN_eV": {"initial_state": -0.69, "screening": 0.14}, "alignment_and_images_included_in_r²SCAN_eV": -0.38, "reference_sites_in_r²SCAN": [{"neighbours": "4 In at 2.23 to 2.42 Å and 5 O at 2.75 to 2.84 Å", "Bader_charge_e": -0.81}]}, {"line": "Mg 2p", "atom": "Mg2", "which": "the defect's own Mg", "neighbours_in_r²SCAN": "5 O at 2.06 to 2.14 Å and 1 F at 2.17 Å", "Bader_charge_in_r²SCAN_e": 1.7, "against": "the line of Mg_In(-1) in the same crystal", "shift_eV": {"r²SCAN": 0.53, "HSE06": 0.54, "PBEsol": 0.5}, "agreement_between_methods": "The three methods agree on the sign. They span 0.04 eV, or 8% of their mean size.", "parts_in_r²SCAN_eV": {"initial_state": 0.49, "screening": 0.04}, "alignment_and_images_included_in_r²SCAN_eV": 0.29, "reference_sites_in_r²SCAN": [{"neighbours": "6 O at 2.15 Å", "Bader_charge_e": 1.7}]}, {"line": "O 1s", "atom": "O3", "which": "the O whose bonds the defect changes most, or one of several such, which is on or near a site of its own, 2.1 Å from the nearest part of the defect", "neighbours_in_r²SCAN": "1 Mg at 2.06 Å and 3 In at 2.11 to 2.21 Å", "Bader_charge_in_r²SCAN_e": -1.34, "against": "the line of O in the perfect crystal", "shift_eV": {"r²SCAN": -0.34, "HSE06": -0.37, "PBEsol": -0.32}, "agreement_between_methods": "The three methods agree on the sign. They span 0.05 eV, or 15% of their mean size.", "parts_in_r²SCAN_eV": {"initial_state": -0.49, "screening": 0.15}, "alignment_and_images_included_in_r²SCAN_eV": -0.09, "reference_sites_in_r²SCAN": [{"neighbours": "4 In at 2.13 to 2.23 Å", "Bader_charge_e": -1.29}]}], "structure_in_r²SCAN": {"shape": "One F lies on a 4-fold site of O, with 1 Mg at 2.17 Å, 3 In at 2.23 to 2.40 Å and 5 O at 2.71 to 2.85 Å. One Mg lies on a 6-fold site of In, with 5 O at 2.06 to 2.14 Å and 1 F at 2.17 Å. Those two atoms are 2.17 Å apart. The site of In that holds Mg is of kind 1 of 2, which has 6 O at 2.18 Å in the perfect crystal.", "largest_force_eV_per_Å": 0.02, "triplet_above_the_closed_shell_at_this_structure_and_k_point_eV": 2.31, "nearest_and_most_shifted_atoms": {"columns": "atom, x, y and z (Å from the defect's middle), Bader charge (e), and initial-state shift (eV; F 1s, In 3d, Mg 2p and O 1s) from its own site in the perfect crystal, or for one of the defect's own atoms from its reference", "rows": ["F1 0.428 -0.741 -0.668 -0.83 -0.69", "Mg2 -0.428 0.741 0.668 +1.70 +0.49", "O3 -1.348 2.084 1.935 -1.34 -0.49", "O4 -1.781 -0.644 1.531 -1.33 -0.47", "O5 0.995 1.949 -0.349 -1.33 -0.29", "O6 -1.722 1.601 -0.794 -1.33 -0.47", "O7 0.958 -0.270 1.945 -1.32 -0.29", "In8 -0.446 -1.907 -2.355 +1.94 +0.32", "In9 2.203 -1.529 0.695 +1.93 +0.23", "In10 1.817 0.763 -1.928 +1.93 +0.21", "O11 1.031 -0.671 -3.385 -1.28 +0.31", "O12 -1.337 -2.959 -0.769 -1.28 +0.11", "O13 3.243 -0.316 -0.797 -1.28 +0.29", "In14 -2.569 0.661 3.103 +1.92 -0.15", "In15 -2.907 2.834 0.608 +1.93 -0.17", "O16 -1.733 -0.307 -3.059 -1.28 +0.10"]}, "references": {"F_O(+1)": "One F lies on a 4-fold site of O, with 4 In at 2.23 to 2.42 Å and 5 O at 2.75 to 2.84 Å.", "Mg_In(-1)": "One Mg lies on a 6-fold site of In, with 6 O at 2.15 Å. The site of In that holds Mg is of kind 1 of 2, which has 6 O at 2.18 Å in the perfect crystal."}, "primitive_cell_Å": ["5.0785 5.0785 5.0785", "5.0785 -5.0785 -5.0785", "-5.0785 5.0785 -5.0785"], "supercell_matrix": [[-1, 1, 0], [-1, -1, -2], [-1, -2, -1]], "nearest_image_Å": 14.4}, "run_times": ["r²SCAN relaxation in VASP, with core levels and a triplet's single point, 3 runs (160 atoms): 756 to 1,466 s each on 16 vCPUs (AMD EPYC).", "r²SCAN relaxation of the perfect cell in VASP, with core levels and Bader charges (160 atoms): 545 s on 16 vCPUs (AMD EPYC).", "r²SCAN single point in VASP, and its Bader charges in critic2, 4 runs (160 atoms): 414 to 965 s each on 16 vCPUs (AMD EPYC, Intel Xeon).", "r²SCAN single points without a core hole and with each, in VASP, from a semilocal warm-up, 4 runs (160 atoms): 645 to 2,614 s each on 16 vCPUs (AMD EPYC, Intel Xeon).", "HSE06 single point without a core hole, in VASP, from a semilocal warm-up, 4 runs (160 atoms): 1,614 to 1,984 s each on 16 vCPUs (AMD EPYC, Intel Xeon).", "HSE06 single point with a core hole, in VASP, from a semilocal warm-up, 6 runs (160 atoms): 1,637 to 3,300 s each on 16 vCPUs (AMD EPYC, Intel Xeon).", "PBEsol single points without a core hole and with each, in VASP, from a semilocal warm-up, 4 runs (160 atoms): 446 to 774 s each on 16 vCPUs (AMD EPYC).", "PBEsol single point without a core hole, in VASP, from a semilocal warm-up (160 atoms): 215 s on 16 vCPUs (AMD EPYC)."]}